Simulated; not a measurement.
{"formula": "Ba3In2MoO9", "space_group": "P-3m1", "property": "Bader charges", "method": {"name": "r²SCAN, with Bader's analysis of the density", "program": "our DFT code", "known_error": "In our tests on over 100 crystals, our DFT code's and VASP's mean charges of an element differed by 0.01 e in the median, and by about 0.3 e at most, in perchlorates, where our DFT code's match a calculation with all the electrons."}, "notes": ["Sites are numbered by element in the order of the structure's list, and are given only where an element's atoms differ by 0.05 e or more.", "A Bader charge is not an oxidation state: in a salt it's usually smaller, and in an alloy it also counts how the atoms share the space.", "Our own script averages the atoms' charges, and gives any maximum of the density on a bond between two like atoms of a non-metal or metalloid to those atoms.", "The remaining notes are on the crystal's structure and ground state.", "The gap in r²SCAN is typically 20 to 30% too narrow, by our tests."], "caution": "The crystal's structure or ground state is in some doubt; see the notes after the results.", "values": {"mean_charges_e": {"Ba": 1.6, "In": 1.97, "Mo": 2.85, "O": -1.29}, "charges_of_unlike_sites_e": {"O1": -1.38, "O2": -1.24}, "mean_basin_volumes_Å3": {"Ba": 22.3, "In": 11.1, "Mo": 8.4, "O": 13.2}}, "structure": {"cell": {"a": 5.888, "c": 7.204}, "sites": [["Ba", "1a", 0, 0, 0], ["Ba", "2d", "1/3", "2/3", 0.3145], ["In", "2d", "1/3", "2/3", 0.8326], ["Mo", "1b", 0, 0, 0.5], ["O", "3e", 0.5, 0, 0], ["O", "6i", 0.1552, 0.8448, 0.6521]], "relaxed_in": "r²SCAN", "starting_structure": "a calculated one from the Materials Project"}, "ground_state": {"method": "r²SCAN", "program": "our DFT code", "energy_above_hull_meV_per_atom": 8, "magnetic_order": "none"}, "notes_on_the_results": {"notes": ["The remaining notes are on the crystal's structure and ground state.", "The crystal lies 8 meV per atom above another structure of this formula, one built by analogy with a form of Ba₃In₂WO₉, in space group Immm."]}, "run_times": {"this_property": ["Our DFT code, r²SCAN single point with Bader charges (15 atoms, 240 k-points): 24 s on 4 vCPUs (AMD EPYC)."]}}